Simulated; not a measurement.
{"formula": "BiCuOSe", "space_group": "P4/nmm", "property": "formation and cohesive energy", "units": {"formation energy": "eV per atom", "cohesive energy": "eV per atom"}, "notes": ["These energies are for 0 K, without zero-point motion, and without spin–orbit coupling unless their method names it.", "The starting structure is a calculated one from the Materials Project, with 8 atoms in the primitive cell.", "A method without structure_from relaxed the crystal itself. Its time sums all of its runs on this crystal, with any search of magnetic orders. A method with structure_from starts from that ground state, whose runs its time leaves out, and so does one with relaxed_again_from, which then relaxes the crystal by its own method. Runs on elements and free atoms, which many crystals share, are mostly left out too. Machines differ, so like runs' times can differ severalfold. K-points are counted before symmetry."], "calculated": {"the local density approximation": [{"method": "LDA", "program": "our DFT code", "notes": ["Its PAW files were made for PBE, and in tests two programs' LDA formation energies typically differed by 0.01 eV per atom, and by 0.02 in oxides."], "values": {"formation energy": -0.777}, "vCPU_hours": 0.086, "longest_run": "Our DFT code, LDA relaxation (8 atoms, 294 k-points, 5 steps): 16 s on 4 vCPUs (AMD EPYC)"}], "GGAs": [{"method": "BLYP", "program": "our DFT code", "values": {"formation energy": -0.596}, "vCPU_hours": 0.13, "longest_run": "Our DFT code, BLYP relaxation (8 atoms, 576 k-points, 4 steps): 25 s on 4 vCPUs (AMD EPYC)"}, {"method": "PBE", "program": "VASP 6.6.1", "values": {"formation energy": -0.639}}, {"method": "PBE", "program": "our DFT code", "values": {"formation energy": -0.64}, "vCPU_hours": 0.083, "longest_run": "Our DFT code, PBE relaxation (8 atoms, 256 k-points, 5 steps): 16 s on 4 vCPUs (AMD EPYC)"}, {"method": "PBEsol", "program": "our DFT code", "values": {"formation energy": -0.691}, "vCPU_hours": 0.084, "longest_run": "Our DFT code, PBEsol relaxation (8 atoms, 294 k-points, 5 steps): 17 s on 4 vCPUs (AMD EPYC)"}, {"method": "PBEsol", "program": "VASP 6.6.1", "values": {"formation energy": -0.69}}, {"method": "revPBE", "program": "our DFT code", "values": {"formation energy": -0.555}, "vCPU_hours": 0.092, "longest_run": "Our DFT code, revPBE relaxation (8 atoms, 256 k-points, 5 steps): 16 s on 4 vCPUs (AMD EPYC)"}, {"method": "RPBE", "program": "our DFT code", "values": {"formation energy": -0.543}, "vCPU_hours": 0.088, "longest_run": "Our DFT code, RPBE relaxation (8 atoms, 256 k-points, 5 steps): 17 s on 4 vCPUs (AMD EPYC)"}], "GGAs with dispersion forces": [{"method": "BEEF-vdW", "program": "VASP 6.6.1", "values": {"formation energy": -0.65}}, {"method": "optB86b-vdW", "program": "VASP 6.6.1", "values": {"formation energy": -0.721}}, {"method": "optB88-vdW", "program": "VASP 6.6.1", "values": {"formation energy": -0.735}}, {"method": "PBE+D3", "program": "our DFT code", "values": {"formation energy": -0.684}, "vCPU_hours": 0.076, "longest_run": "Our DFT code, PBE+D3 relaxation (8 atoms, 294 k-points, 5 steps): 16 s on 4 vCPUs (AMD EPYC)"}, {"method": "rev-vdW-DF2", "program": "VASP 6.6.1", "values": {"formation energy": -0.714}}, {"method": "revPBE+D3", "program": "our DFT code", "values": {"formation energy": -0.656}, "vCPU_hours": 0.077, "longest_run": "Our DFT code, revPBE+D3 relaxation (8 atoms, 294 k-points, 5 steps): 17 s on 4 vCPUs (AMD EPYC)"}, {"method": "rVV10", "program": "VASP 6.6.1", "values": {"formation energy": -0.701}}, {"method": "vdW-DF-cx", "program": "VASP 6.6.1", "values": {"formation energy": -0.708}}, {"method": "vdW-DF2", "program": "VASP 6.6.1", "values": {"formation energy": -0.693}}, {"method": "vdW-DF3-opt2", "program": "VASP 6.6.1", "values": {"formation energy": -0.729}}], "meta-GGAs": [{"method": "LAK", "program": "VASP 6.6.1", "values": {"formation energy": -0.694}}, {"method": "MS2", "program": "VASP 6.6.1", "values": {"formation energy": -0.645}}, {"method": "revTPSS", "program": "VASP 6.6.1", "notes": ["In our tests this functional took one or more elements, which it isn't run on, to energies that seem too low by over 0.1 eV per atom. A compound could do the same."], "values": {"formation energy": -0.679}}, {"method": "r²SCAN", "program": "our DFT code", "values": {"formation energy": -0.723, "cohesive energy": 3.61}, "vCPU_hours": 0.082, "longest_run": "Our DFT code, r²SCAN relaxation (8 atoms, 256 k-points, 5 steps): 16 s on 4 vCPUs (AMD EPYC)"}, {"method": "r²SCAN", "program": "VASP 6.6.1", "values": {"formation energy": -0.724, "cohesive energy": 3.6}}, {"method": "r²SCAN+D3", "program": "our DFT code", "values": {"formation energy": -0.747}, "vCPU_hours": 0.11, "longest_run": "Our DFT code, r²SCAN+D3 relaxation (8 atoms, 294 k-points, 5 steps): 22 s on 4 vCPUs (AMD EPYC)"}, {"method": "r²SCAN+D4", "program": "our DFT code", "values": {"formation energy": -0.753}, "vCPU_hours": 0.1, "longest_run": "Our DFT code, r²SCAN+D4 relaxation (8 atoms, 294 k-points, 5 steps): 21 s on 4 vCPUs (AMD EPYC)"}, {"method": "r²SCAN+rVV10", "program": "our DFT code", "values": {"formation energy": -0.765, "cohesive energy": 3.82}, "vCPU_hours": 0.13, "longest_run": "Our DFT code, r²SCAN+rVV10 relaxation (8 atoms, 128 k-points, 6 steps): 16 s on 4 vCPUs (AMD EPYC)"}, {"method": "SCAN", "program": "VASP 6.6.1", "values": {"formation energy": -0.612}}, {"method": "r²SCAN+rVV10, corrected for spin–orbit coupling", "program": "our DFT code", "structure_from": "r²SCAN+rVV10", "spin_orbit_shift_from": {"formation energy": "r²SCAN+rVV10+SOC in our DFT code"}, "values": {"formation energy": -0.66}, "vCPU_hours": 0.084, "longest_run": "Our DFT code, r²SCAN+rVV10+SOC single point with band energies (8 atoms, 100 k-points, with a search for the band edges over many further k-points): 13 s on 16 vCPUs (AMD EPYC)"}, {"method": "r²SCAN, corrected for spin–orbit coupling", "program": "our DFT code", "structure_from": "r²SCAN", "spin_orbit_shift_from": {"formation energy": "r²SCAN+SOC in our DFT code"}, "values": {"formation energy": -0.616}, "vCPU_hours": 0.066, "longest_run": "Our DFT code, r²SCAN+SOC single point with band energies (8 atoms, 100 k-points, bands at 11 k-points): 19 s on 4 vCPUs (AMD EPYC)"}], "hybrid functionals": [{"method": "B3LYP", "program": "our DFT code", "values": {"formation energy": -0.658}, "vCPU_hours": 1.5, "longest_run": "Our DFT code, B3LYP relaxation (8 atoms, 64 k-points, 7 steps): 2.6 min on 16 vCPUs (Intel Xeon)"}, {"method": "HSE06", "program": "our DFT code", "values": {"formation energy": -0.688}, "vCPU_hours": 0.99, "longest_run": "Our DFT code, HSE06 single point (8 atoms, 64 k-points, spin-polarised): 82 s on 16 vCPUs (AMD EPYC)"}, {"method": "HSE06+D3", "program": "our DFT code", "values": {"formation energy": -0.745}, "vCPU_hours": 0.81, "longest_run": "Our DFT code, HSE06+D3 single point (8 atoms, 64 k-points, spin-polarised): 35 s on 16 vCPUs (AMD EPYC)"}, {"method": "HSEsol", "program": "our DFT code", "values": {"formation energy": -0.735}, "vCPU_hours": 2.7, "longest_run": "Our DFT code, HSEsol single point (8 atoms, 64 k-points, spin-polarised): 3.0 min on 16 vCPUs (Intel Xeon)"}, {"method": "PBE0", "program": "our DFT code", "values": {"formation energy": -0.702}, "vCPU_hours": 1.1, "longest_run": "Our DFT code, PBE0 relaxation (8 atoms, 64 k-points, 6 steps): 86 s on 16 vCPUs (AMD EPYC)"}, {"method": "r²SCAN0", "program": "our DFT code", "values": {"formation energy": -0.753}, "vCPU_hours": 1.1, "longest_run": "Our DFT code, r²SCAN0 single point (8 atoms, 64 k-points): 69 s on 16 vCPUs (AMD EPYC)"}, {"method": "r²SCANh", "program": "our DFT code", "values": {"formation energy": -0.736}, "vCPU_hours": 0.99, "longest_run": "Our DFT code, r²SCANh single point (8 atoms, 64 k-points, spin-polarised): 41 s on 16 vCPUs (AMD EPYC)"}, {"method": "HSE06, corrected for spin–orbit coupling", "program": "our DFT code", "structure_from": "HSE06", "spin_orbit_shift_from": {"formation energy": "r²SCAN+SOC in our DFT code"}, "values": {"formation energy": -0.581}, "vCPU_hours": 1.6, "longest_run": "Our DFT code, HSE06+SOC single point with band energies (8 atoms, 147 k-points, bands at 5 k-points): 88 s on 32 vCPUs (AMD EPYC)"}]}, "without_a_value": [{"methods": ["AM05 in VASP"], "why": "It ran, and gave no value of this that we count. Its report says: Elemental O couldn't be calculated in AM05, so there is no formation energy."}, {"methods": ["r²SCAN in ABINIT"]}, {"methods": ["r²SCAN-L in VASP"], "why": "Our set-up doesn't run it."}, {"methods": ["OFR2 in VASP"], "why": "Our set-up doesn't run it."}]}